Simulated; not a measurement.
{"material": "amorphous Si₅₇Ge₂₉Ca₁₄ oxide", "nominal_atomic_percent": {"Ca": 4.9, "Ge": 10.14, "O": 65.03, "Si": 19.93}, "how_its_cells_were_made": "The learned potential PET-MAD-S 1.6 cooled 6 melts of about 100 atoms (starting temperature 3900 to 4400 K) at 86 to 97 K/ps, with its pressure corrected to DFT's, to 45% of their starting temperature, and then to 300 K in a few ps. VASP, in r²SCAN+rVV10 without spin, then relaxed each glass's atoms and volume at 0 K. Springs kept the hot anions from pairing. So fast a quench leaves more disorder than a real glass has, and the composition may really crystallise or unmix.", "cell": "Number 5 of 6. One cell's values scatter about the glass's.", "atoms_in_the_cell": {"Ca": 5, "Ge": 11, "O": 67, "Si": 20}, "structure": {"method": "A learned potential's quench, last relaxed in r²SCAN+rVV10 by our DFT code.", "cubic_cell_side_angstrom": 11.287, "positions_angstrom": {"Ca": [[3.04, 2.9, 1.45], [1.25, 5.39, 2.46], [6.13, 3.62, 8.14], [3.52, 4.09, 4.94], [3.05, 8.98, 2.81]], "Ge": [[10.12, 2.04, 9.98], [3.25, 5.34, 8.06], [6.77, 4.69, 0.66], [7.66, 0.87, 8.49], [1.94, 10.37, 5.24], [6.54, 9.34, 7.85], [6.66, 1.56, 5.38], [2.87, 6.16, 10.97], [7.72, 6.81, 9.66], [3.8, 8.32, 6.9], [2.29, 1.39, 7.13]], "O": [[9.64, 1.71, 0.35], [8.08, 1.58, 4.43], [3.29, 0.93, 8.46], [0.54, 9.47, 9.74], [3.0, 9.0, 5.45], [8.65, 2.26, 9.08], [10.71, 1.83, 4.27], [8.49, 7.88, 10.78], [8.84, 5.71, 8.87], [7.41, 7.6, 4.16], [4.29, 10.19, 1.64], [1.04, 2.45, 2.15], [5.76, 3.28, 0.49], [9.94, 8.31, 3.87], [10.45, 4.32, 7.33], [1.73, 7.34, 10.4], [1.99, 0.21, 10.69], [5.39, 8.07, 5.87], [3.34, 1.84, 5.81], [9.4, 0.28, 2.55], [4.84, 7.42, 3.35], [1.38, 11.27, 6.6], [2.16, 4.81, 0.44], [8.19, 8.73, 1.96], [8.29, 4.17, 1.32], [8.13, 4.46, 4.0], [1.29, 3.9, 4.33], [0.47, 7.67, 5.6], [6.76, 5.49, 10.39], [5.93, 5.67, 4.97], [3.46, 6.55, 6.82], [8.66, 10.53, 0.19], [10.47, 4.12, 2.86], [6.28, 1.85, 9.54], [10.11, 9.21, 7.0], [6.34, 9.23, 0.18], [0.75, 9.82, 4.11], [10.99, 0.61, 9.5], [6.84, 7.68, 8.44], [3.99, 1.8, 10.83], [3.95, 5.79, 9.62], [6.01, 5.71, 1.83], [0.16, 7.38, 8.24], [1.56, 4.99, 8.39], [6.11, 3.25, 5.3], [2.47, 8.65, 8.12], [1.15, 7.52, 3.01], [9.54, 6.67, 6.52], [2.93, 11.22, 4.05], [6.08, 0.58, 0.61], [9.11, 6.33, 2.47], [7.08, 10.57, 9.02], [9.05, 0.31, 7.48], [7.56, 9.68, 6.45], [4.44, 10.6, 10.29], [3.57, 5.12, 2.87], [4.1, 4.0, 7.39], [1.1, 2.59, 7.45], [5.41, 0.52, 4.79], [4.02, 2.35, 3.39], [9.54, 10.82, 5.05], [4.82, 9.5, 7.79], [11.16, 3.41, 9.69], [3.79, 7.01, 1.0], [11.16, 10.82, 0.67], [7.84, 4.68, 6.64], [6.7, 1.56, 7.13]], "Si": [[9.01, 4.73, 2.67], [5.25, 10.42, 0.43], [10.73, 7.74, 6.84], [5.65, 1.84, 11.01], [0.31, 2.96, 3.46], [3.4, 0.5, 10.0], [9.48, 0.8, 4.08], [7.07, 4.55, 5.17], [0.25, 8.26, 4.09], [5.9, 7.28, 4.62], [7.92, 9.12, 0.42], [1.29, 8.2, 9.09], [0.44, 3.84, 8.22], [9.2, 5.34, 7.34], [3.94, 1.15, 4.4], [9.06, 10.33, 6.51], [9.71, 0.21, 0.98], [8.64, 7.74, 3.12], [4.52, 6.23, 2.24], [0.52, 10.88, 10.47]]}}, "density": {"method": "The volume that VASP's r²SCAN+rVV10 gave after the learned potential's quench.", "known_error": "It was 4% from the measured density (root mean square) in 45 oxide glasses and dense films.", "g_per_cm3": 3.04}, "thermal_conductivity": {"method": "Calculated by the harmonic theory of Allen and Feldman, in r²SCAN+rVV10 without spin, by our plane-wave PAW DFT code. That relaxed the cell's atoms again at its volume, to 0.003 eV/Å, and found its force constants by perturbation theory, at 500 eV and Γ. They were interpolated to 4×4×4 wavevectors, with the long-ranged forces of the Born charges. A mode's diffusivity sums its couplings to the others by the heat flux, and we gave that sum's delta function a Gaussian's standard deviation of 1.3 meV, which is four spacings of the lower half of the modes. The modes have Bose–Einstein statistics, and the structure is frozen at every temperature. Anharmonicity, the long free paths of sound waves, any electrons' heat and a film's interfaces are left out.", "known_error": "It usually reads low, and it failed its check on films. For about 55 bulk oxide glasses at room temperature, it gave a median 0.8 of the measured value, and 0.65 to 1.1 for eight in ten. About a quarter of those were measured as diffusivities, which we multiplied by our own heat capacities. For 19 oxide and nitride films the median was 0.8 too, but that range was 0.5 to 1.6, and it predicted the changes between one laboratory's films no better than assuming none. In–Zn and In–Ga–Zn oxides read 0.45 to 0.75, and no oxide of Hf or Zr could be checked. Other temperatures are nearly unchecked, and the cold values can be much lower still, as Si₃N₄'s was at 100 K.", "at_300_k_w_per_m_k": 0.831, "along_x_y_and_z_at_300_k_w_per_m_k": [0.904, 0.804, 0.784], "by_temperature_w_per_m_k": {"100 K": 0.492, "150 K": 0.637, "200 K": 0.726, "250 K": 0.787, "300 K": 0.831, "400 K": 0.89, "500 K": 0.927, "600 K": 0.951}}, "dielectric_response": {"method": "Perturbation theory in r²SCAN+rVV10 by our DFT code, on a shifted 2×2×2 mesh, with the ions' part from the harmonic modes at Γ. One soft mode can dominate that part in a cell.", "known_error": "These weren't themselves checked against measurements. In 356 oxide cells both constants were a median 2% above those of a method in VASP, whose static constant erred by about 25% against measured oxides. That one was 1.6 to 1.8 times too high for five of nine films with much La or Zr, and only 0.4 to 0.6 of the four highest measured constants, those of Nb₂O₅, SrTa₂O₆, LaLuO₃ and a bismuth borate.", "electronic_dielectric_constant": 2.54, "static_dielectric_constant": 6.32, "mean_born_charges_e": {"Ca": 2.35, "Ge": 3.3, "O": -1.7, "Si": 3.29}}, "run_times": ["r²SCAN+rVV10 relaxation, perturbation theory with a field and Allen–Feldman sums in our DFT code (103 atoms): 489 s on 16 vCPUs (AMD EPYC)."]}